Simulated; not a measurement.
{"subject": "Segregation of Ru in place of Al to the coincidence interface of Al3Sc(111) with N-terminated wurtzite AlN(000-1)", "series": ["Guests in place of Al at the coincidence interface of Al3Sc(111) with N-terminated wurtzite AlN(000-1), in which the guest changes", "Ru in place of Al at the interfaces of Al3Sc (L12), in which the other material or the faces that meet changes"], "method": "Plane-wave PAW r²SCAN, at a cutoff of 510 eV, with no spin–orbit coupling, zero-point energy or entropy. The periodic cell has 212 sites and one guest for every 1.16 nm² of the interface, 11.6 Å from its images. Its size is fixed, and its second interface, whose atoms are held, is 16.5 Å away across the Al3Sc. The learned potential PET-MAD proposed forms at the interface from 85 starts. r²SCAN relaxed 8 of those forms, mostly the likeliest to be lowest. The perfect crystal, in a cell of 108 sites, was searched likewise. Throughout, the perfect crystal included, the guest replaces one Al atom. It may prefer another sort of site, which isn't compared here. A guest beside a vacancy wasn't tried, and a large one may lie lower there. Nor was it tried on the sites of the AlN or inside that, where it may lie lower. Relaxations ran to 0.015 eV/Å, looser than the program's default, on 4 k-points with a Gaussian smearing of 0.25 eV. Each energy is a single point on 20 k-points, at a smearing of 0.15 eV, with a search for lower electronic states, extrapolated to no smearing. In those the program solves a few k-points and interpolates to the rest, which isn't its default, and the search's trials take a coarser mesh. The other cells' meshes are about as dense. The other methods are such single points on r²SCAN's lowest structures, scaled to their own volume of Al3Sc: PBEsol (480 eV, lengths × 0.9961) and RPBE (480 eV, lengths × 1.0128). Neighbours are an element's atoms up to 1.25 times as far as its nearest. A Bader charge is left out where the program warned that the basins are ill-defined. A segregation energy is a form's energy less that of the guest's lowest form in the perfect crystal, so a negative one means that the interface binds it. Whether the guest would dissolve or precipitate isn't tested.", "known_errors": "In our tests on 6 cases at interfaces, twice the area moved the lowest segregation energy by 0.04 eV on average (8% of the mean size, and at most 0.11 eV), and the change in the work of separation by 0.07 eV on average (8% of the mean size, and at most 0.18 eV). Harder searches on other potentials found a form over 0.05 eV lower, in the bulk or at the interface, in none of 20 random cases, and on the faces in 4 of 20. None of those tests had a compound wire or SiO2. ", "lab_check": "Too few measurements could be compared to pass or fail our segregation energies at interfaces. Against the only one, a loosely measured enthalpy at Al's interface with Al₂O₃, r²SCAN bound the guest too weakly, by 57% of the measured size.", "clean_interface": {"method": "r²SCAN", "surface_cells_of_wire_and_partner": [4, 13], "angle_between_their_shortest_lattice_vectors_deg": 13.9, "wire_strain_percent": 0, "partner_principal_strains_percent": [3.2, 3.2], "wire_thickness_A": 16.5, "partner_thickness_A": 10.2, "wire_atoms_in_a_full_layer": 16, "wire_atoms_added_at_the_interface": 12, "wires_outer_layers": [{"atoms": 13, "spacing_from_the_partners_first_layer_A": 1.99}], "pairs_across_the_interface": {"Al-Al": {"shortest_A": 2.93}, "Al-N": {"shortest_A": 1.93, "within_2.3_A": {"pairs_per_nm2": 7.8, "mean_A": 1.95}}, "Sc-Al": {"shortest_A": 3.04, "within_3.49_A": {"pairs_per_nm2": 10.4, "mean_A": 3.22}}, "Sc-N": {"shortest_A": 2.09, "within_2.89_A": {"pairs_per_nm2": 3.5, "mean_A": 2.11}}}, "work_of_separation_J_m2": 3.52, "parted_face": "The faces keep the interface's own arrangement or number of atoms, so they aren't both perfect.", "work_of_adhesion_against_a_perfect_face_J_m2": 3.15, "work_of_parting_one_layer_within_the_wire_J_m2": 1.97, "found_by": "learned potentials' searches over translations and the number of the wire's formula units, with the lowest forms relaxed in r²SCAN. The orientation and termination were chosen, and the interface was kept sharp.", "antisites": "Unlike atoms of the wire have changed places beside the clean interface, so some may lie on the other element's sites. Sites here are named by their atoms in the clean cell. So a guest or vacancy in such an atom's place is really on the other sublattice, and its binding includes that antisite's removal, while the other element in its place restores the crystal's order."}, "in_the_perfect_crystal": [{"form": "in place of Al", "r²SCAN": {"site_without_the_guest": {"neighbours": "4 Sc at a mean 2.89 Å and 8 Al at a mean 2.89 Å", "Voronoi_volume_A3": 17.1}, "guest_to_neighbours_A": {"Al": [2.76, 2.76, 2.76, 2.76, 2.76, 2.76, 2.76, 2.76], "Sc": [2.93, 2.93, 2.93, 2.93]}, "guest_Voronoi_volume_A3": 15.7, "largest_move_of_the_host_A": 0.13, "guest_Bader_charge_e": -2.48}}], "at_the_interface": [{"form": "off its site, 4.1 Å from the plane, with one Al site left empty 2.9 Å away", "such_places_per_nm2": 0.86, "r²SCAN": {"site_without_the_guest": {"neighbours": "7 Al at a mean 2.89 Å and 3 Sc at a mean 2.87 Å", "Voronoi_volume_A3": 18.3}, "guest_off_that_site_A": 2.92, "guest_to_neighbours_A": {"Al": [2.43, 2.46, 2.47, 2.6, 2.62, 2.63, 2.71, 2.71], "Sc": [2.73]}, "guest_Voronoi_volume_A3": 14.0, "largest_move_of_the_host_A": 0.67, "guest_Bader_charge_e": -4.3, "segregation_energy_eV": -0.73}}, {"form": "off its site, 4.1 Å from the plane, with one Al site left empty 2.9 Å away", "such_places_per_nm2": 0.86, "r²SCAN": {"site_without_the_guest": {"neighbours": "7 Al at a mean 2.88 Å and 3 Sc at a mean 2.87 Å", "Voronoi_volume_A3": 18.3}, "guest_off_that_site_A": 2.91, "guest_to_neighbours_A": {"Al": [2.43, 2.46, 2.47, 2.6, 2.62, 2.62, 2.71, 2.71], "Sc": [2.73]}, "guest_Voronoi_volume_A3": 14.0, "largest_move_of_the_host_A": 0.67, "guest_Bader_charge_e": -4.31, "segregation_energy_eV": -0.71}}, {"form": "off its site, 4.1 Å from the plane, with one Al site left empty 2.9 Å away", "such_places_per_nm2": 0.86, "r²SCAN": {"site_without_the_guest": {"neighbours": "7 Al at a mean 2.88 Å and 3 Sc at a mean 2.87 Å", "Voronoi_volume_A3": 18.3}, "guest_off_that_site_A": 2.93, "guest_to_neighbours_A": {"Al": [2.42, 2.47, 2.47, 2.6, 2.62, 2.63, 2.7, 2.71], "Sc": [2.74]}, "guest_Voronoi_volume_A3": 14.0, "largest_move_of_the_host_A": 0.63, "guest_Bader_charge_e": -4.33, "segregation_energy_eV": -0.68}}, {"form": "in place of Al, 3.2 Å from the plane", "such_places_per_nm2": 0.86, "r²SCAN": {"site_without_the_guest": {"neighbours": "9 Al at a mean 2.92 Å and 3 Sc at a mean 2.92 Å", "Voronoi_volume_A3": 17.4}, "guest_off_that_site_A": 0.45, "guest_to_neighbours_A": {"Al": [2.46, 2.56, 2.65, 2.72, 2.74, 2.78], "Sc": [2.78, 3.23, 3.36]}, "guest_Voronoi_volume_A3": 16.1, "largest_move_of_the_host_A": 0.66, "guest_Bader_charge_e": -3.02, "segregation_energy_eV": -0.61}}, {"form": "in place of Al, 3.2 Å from the plane", "such_places_per_nm2": 0.86, "r²SCAN": {"site_without_the_guest": {"neighbours": "9 Al at a mean 2.92 Å and 3 Sc at a mean 2.92 Å", "Voronoi_volume_A3": 17.4}, "guest_off_that_site_A": 0.46, "guest_to_neighbours_A": {"Al": [2.46, 2.57, 2.64, 2.73, 2.75, 2.77, 3.06], "Sc": [2.78, 3.24, 3.36]}, "guest_Voronoi_volume_A3": 16.1, "largest_move_of_the_host_A": 0.66, "guest_Bader_charge_e": -3.01, "segregation_energy_eV": -0.61}}, {"form": "in place of Al, 3.2 Å from the plane", "such_places_per_nm2": 0.86, "r²SCAN": {"site_without_the_guest": {"neighbours": "9 Al at a mean 2.92 Å and 3 Sc at a mean 2.91 Å", "Voronoi_volume_A3": 17.4}, "guest_off_that_site_A": 0.47, "guest_to_neighbours_A": {"Al": [2.46, 2.57, 2.65, 2.72, 2.74, 2.78], "Sc": [2.77, 3.24, 3.37]}, "guest_Voronoi_volume_A3": 16.1, "largest_move_of_the_host_A": 0.67, "guest_Bader_charge_e": -3.01, "segregation_energy_eV": -0.6}}, {"form": "in place of Al, 3.3 Å from the plane (the tightest site)", "such_places_per_nm2": 0.86, "r²SCAN": {"site_without_the_guest": {"neighbours": "8 Al at a mean 2.92 Å and 4 Sc at a mean 2.89 Å", "Voronoi_volume_A3": 17.3}, "guest_to_neighbours_A": {"Al": [2.65, 2.68, 2.81, 2.83, 2.86, 2.86, 2.91, 2.94], "Sc": [2.72, 2.78, 3.06, 3.1]}, "guest_Voronoi_volume_A3": 16.1, "largest_move_of_the_host_A": 0.24, "guest_Bader_charge_e": -2.29, "segregation_energy_eV": 0.09}}, {"form": "in place of Al, 1.5 Å from the plane (the roomiest site)", "such_places_per_nm2": 0.86, "r²SCAN": {"site_without_the_guest": {"neighbours": "1 N at a mean 1.95 Å and 8 Al at a mean 3.03 Å", "Voronoi_volume_A3": 18.8}, "guest_off_that_site_A": 0.76, "guest_to_neighbours_A": {"Al": [2.48, 2.5, 2.54, 2.55, 2.87, 3.08], "N": [2.52], "Sc": [2.79, 2.84, 3.38]}, "guest_Voronoi_volume_A3": 15.6, "largest_move_of_the_host_A": 1.21, "guest_Bader_charge_e": -3.16, "segregation_energy_eV": 0.09}}], "lowest_form": {"segregation_energy_eV": {"r²SCAN": -0.73, "PBEsol": -0.61, "RPBE": -0.58}, "agreement": "The methods agree on the sign. In r²SCAN, PBEsol and RPBE the interface binds the guest. They span 0.15 eV, or 21% of the largest."}, "cohesion": {"method": "The cell is parted between its two materials by 13 Å of vacuum, with a dipole correction, and relaxed. The change in the work of separation is the guest's energy on the faces less that in its lowest form at the interface (Rice and Wang's measure), so a positive one strengthens it and a negative one embrittles it. This is ideal brittle parting, with no plasticity, and it matters only as far as the guest gathers there. r²SCAN relaxed 7 of the potential's forms on the faces. The two materials stay joined at the cell's second interface.", "lab_check": "This sort missed its lab check, of the sign of a guest's effect on adhesion. With the guest in the lowest form that counted on either face, r²SCAN (in some cases r²SCAN+rVV10) had the right sign in 12 of 13 cases where it lowers a measured adhesion, and in 6 of 11 where it raises one (3 of 11 before we found values on oxides' faces unsound, and stopped counting them). With the guest kept on the wire's face those were 9 of 13 and 9 of 11. Most of the measurements are loose, and a bare face can be far more reactive than a real one.", "doubts": ["Some of these results are doubtful; see the notes after them."], "with_the_guest_on_the_face_of_the_wire": {"form": "in place of Al, 2.6 Å beneath the outermost plane of the face of Al3Sc", "r²SCAN": {"site_without_the_guest": {"neighbours": "7 Al at a mean 2.88 Å and 4 Sc at a mean 2.91 Å", "Voronoi_volume_A3": 18.1}, "guest_to_neighbours_A": {"Al": [2.5, 2.7, 2.72, 2.79, 2.8, 2.8, 2.97], "Sc": [2.7, 2.85, 2.92, 2.96]}, "guest_Voronoi_volume_A3": 15.9, "largest_move_of_the_host_A": 0.88, "change_in_work_function_eV": 0.0, "segregation_energy_eV": -0.21}, "change_in_work_of_separation_eV_per_guest": {"r²SCAN": 0.52, "PBEsol": 0.56, "RPBE": 0.49}, "at_this_coverage": {"r²SCAN": {"J_m2": 0.07, "percent_of_the_clean_work": 2.0}}, "agreement": "The methods agree on the sign. In r²SCAN, PBEsol and RPBE it raises the work of this parting, which may not be the easiest. They span 0.07 eV, or 13% of the largest."}, "with_the_guest_on_the_face_of_the_other_material": "No form there counted, so there's no value, though that parting may be the easier one.", "notes_on_the_results": {"doubts": ["In r²SCAN, PBEsol and RPBE, on the faces, the cell without the guest is magnetic, and the guest can change its moments.", "The clean Al3Sc parts more easily within itself, so this isn't where the joint would break, and its own atoms may also gain by staying on the other face.", "So its faces are metastable, and the value of a guest that disturbs them is unsure by up to about 0.4 eV."]}}, "structure": {"about": "The lowest form at the interface, relaxed in r²SCAN, in Å, from the guest outwards. The interface is normal to z.", "cell": [[11.558, 0.0, 0.0], [-5.779, 10.01, 0.0], [0.436, -1.821, 26.687]], "atoms": "Ru 0.00 0.00 0.00; Al -1.44 -0.77 -1.79; Al 1.55 -0.80 -1.74; Al 0.11 1.73 -1.76; Al -0.75 2.37 0.79; Al -1.41 -2.07 0.77; Al 2.46 0.14 0.92; Al -2.57 0.31 0.80; Al 1.29 -2.27 0.70; Sc 0.00 -0.08 2.73; Sc 0.04 -3.29 -1.60; Sc -2.79 1.78 -1.57; Sc 2.97 1.72 -1.57; Sc 1.30 3.06 2.75; Al 0.09 -1.63 -4.03; Al -1.37 0.91 -4.03; Al -2.26 2.24 3.03; Al 1.56 0.90 -4.03; Al -0.62 -3.18 3.05; Sc -3.10 -1.13 3.07; Al -2.83 -3.23 -1.60; Al -4.26 -0.74 -1.58; Sc 2.65 -2.21 3.06; Al -1.30 4.22 -1.57; Al 2.95 -3.29 -1.61; Al 4.37 -0.78 -1.58; Al 1.55 4.25 -1.53; Al 3.48 0.95 3.15; Al -4.25 -2.31 0.77; N 0.14 -0.01 4.94; Al 4.26 -2.45 0.75; Al 0.16 -4.90 0.90; Al -4.29 2.54 0.86; Sc -2.82 -1.62 -4.02; Sc 0.11 3.41 -3.98; Sc 2.99 -1.62 -4.01; Sc -2.66 -4.73 0.85; Sc -2.73 4.95 0.80; Al -0.29 1.79 5.46; Sc 5.70 0.06 0.85; Al -1.16 -1.29 5.54; N -2.11 2.30 4.97; Al -4.26 0.89 -3.96; Al 1.90 -0.49 5.55; Al -1.37 -4.13 -3.97; N 1.05 3.08 4.92; Al 1.54 -4.12 -3.97; N -0.74 -3.11 4.99; Al -2.80 3.42 -3.96; N -2.98 -0.80 5.13; Al 2.99 3.41 -3.95; Al 4.44 0.89 -3.97; N 2.37 -2.31 5.10; N 3.30 0.76 5.07; Al -5.72 1.72 -1.55; Al -4.23 4.24 -1.56; Sc 0.10 0.05 -6.39; Al -5.37 1.70 3.18; Al -3.42 1.01 5.59; Al 5.59 -1.71 3.15; Al 1.04 -3.60 5.57; Al 2.80 2.58 5.54; Sc 5.85 -3.26 -1.54; Al -4.33 4.37 3.15; Al -2.79 0.05 -6.36; Al -1.35 -2.46 -6.37; Al -1.34 2.56 -6.36; Al 1.54 -2.46 -6.36; Al 1.55 2.55 -6.35; Al 3.00 0.04 -6.36; Al 4.59 -4.38 3.13; Al 4.43 -4.11 -3.95; Al 5.87 -1.60 -3.95; Al -2.51 4.09 5.56; Al -2.10 -4.35 5.57; Al -4.33 -2.09 5.63; N -5.20 1.52 5.10; Al 4.15 -2.84 5.60; Al 5.05 0.24 5.63; N -0.30 1.80 7.40; N 5.48 -1.54 5.12; N -1.17 -1.29 7.45; Sc -5.69 3.40 -3.93; N 1.91 -0.50 7.46; Al -7.27 2.57 0.88; Al 5.99 -5.00 0.85; Al 0.14 0.01 7.99; Al -4.23 2.56 -6.33; N -4.29 4.61 5.07; Al 0.10 5.06 -6.35; Al 4.44 -2.46 -6.35; Al 4.44 2.54 -6.32; N 4.59 -4.64 5.07; N -3.42 1.03 7.52; N 1.02 -3.59 7.47; N 2.80 2.58 7.45; Al -7.16 4.22 -1.53; Al -2.96 -0.79 7.98; Al -2.05 2.31 8.00; Sc -2.78 5.06 -6.36; Al -5.63 3.33 5.60; Al -0.75 -3.08 8.02; Al 1.02 3.07 8.00; Al 2.35 -2.30 8.00; Sc 2.98 5.05 -6.36; Al 3.23 0.79 8.00; Sc 5.89 0.04 -6.36; Al -7.20 3.91 3.16; N -2.52 4.09 7.47; Al -1.33 -0.79 -8.75; N -2.09 -4.34 7.47; N -4.32 -2.07 7.51; Al 0.12 1.70 -8.75; Al 1.55 -0.80 -8.75; Al 7.44 -3.92 3.12; N 4.14 -2.84 7.50; N 5.04 0.26 7.55; Al 7.31 -4.11 -3.95; Sc -2.75 1.73 -8.70; Sc 0.08 -3.29 -8.70; Sc 3.01 1.67 -8.70; Al -5.19 1.55 8.06; Al -4.21 -0.79 -8.76; Al 1.49 -5.38 8.00; Al -2.79 -3.32 -8.74; N -7.41 3.87 5.09; Al -1.35 4.23 -8.74; Al 2.99 -3.30 -8.76; Al 1.56 4.19 -8.76; Al 5.46 -1.56 8.03; Al 4.47 -0.80 -8.74; Al -5.68 5.05 -6.33; Al 6.36 -5.18 5.56; N 0.13 0.01 9.91; N -5.64 3.33 7.53; N 7.68 -3.87 5.06; Al 7.32 -2.46 -6.36; Al 4.59 -4.63 8.01; N -2.97 -0.79 9.89; N -2.04 2.31 9.90; N -0.76 -3.08 9.93; N 1.02 3.08 9.91; N 3.21 0.79 9.90; N 2.35 -2.30 9.91; Al -5.65 1.69 -8.70; Al -4.23 4.23 -8.70; Al -1.19 -1.28 10.46; Al 1.90 -0.50 10.46; Al -0.28 1.80 10.49; Al -3.32 1.00 10.40; Sc 5.89 -3.30 -8.70; N 6.36 -5.15 7.47; Al 1.03 -3.57 10.46; Al 2.80 2.60 10.46; Al -1.33 0.87 -11.19; Al 0.12 -1.66 -11.18; Al 1.58 0.85 -11.18; N 1.49 -5.36 9.90; N 5.44 -1.57 9.92; N -5.20 1.55 10.06; Al -4.33 -2.05 10.46; Al 4.94 0.20 10.40; Al -2.52 4.10 10.46; Al -2.11 -4.33 10.49; Sc -2.74 -1.69 -11.09; Sc 0.07 3.36 -11.09; Al -7.44 3.87 7.99; Sc 3.04 -1.60 -11.08; Al 4.11 -2.85 10.48; Al 7.69 -3.87 8.02; N 4.58 -4.63 9.92; Al -4.16 0.88 -11.12; Al -1.33 -4.20 -11.08; Al -2.80 3.39 -11.08; Al 1.52 -4.12 -11.11; Al 3.01 3.30 -11.11; Al 4.51 0.87 -11.08; Al -7.13 4.19 -8.70; Al -5.67 3.45 10.40; N -1.21 -1.27 12.36; N 1.91 -0.49 12.36; N -0.27 1.81 12.42; Al 4.44 -4.09 -11.15; Al 5.96 -1.66 -11.15; N -3.40 1.02 12.31; Sc -5.66 3.36 -11.00; N 1.02 -3.58 12.36; N 2.82 2.62 12.35; Al 0.13 -0.01 12.96; N -7.44 3.90 9.90; N 7.68 -3.85 9.93; N -2.52 4.07 12.36; N -4.37 -2.03 12.35; Al 6.35 -5.13 10.45; N 4.98 0.26 12.31; N -2.12 -4.31 12.43; Al -3.02 -0.78 12.96; Al -0.74 -3.05 12.96; Al -2.08 2.29 12.98; Al 2.33 -2.28 12.96; Al 3.24 0.83 12.96; Al 1.06 3.14 12.97; N 4.10 -2.85 12.42; Al -5.20 1.56 12.24; N -5.65 3.39 12.31; Al 7.31 -4.19 -11.15; Al 1.50 -5.39 12.96; Al 5.43 -1.52 12.97; Al 4.59 -4.67 12.96; N 6.35 -5.12 12.35; Al -7.41 3.89 12.98; Al 7.62 -3.82 12.96"}, "run_times": ["relaxations with the learned potential PET-MAD, which propose the guest's sites, 3 runs (108 to 212 atoms): 114 to 658 s each on 16 vCPUs (Intel Xeon).", "r²SCAN relaxation, 18 runs (108 to 212 atoms): 79 to 944 s each on 8 vCPUs (AMD EPYC, Intel Xeon).", "r²SCAN single point, with a search for lower electronic states, in the DFT code, 2 runs (108 atoms): 355 to 656 s each on 8 vCPUs (AMD EPYC, Intel Xeon).", "PBEsol stresses of the perfect crystal, for its lattice, in the DFT code (4 atoms): 5 s on 16 vCPUs (AMD EPYC).", "PBEsol single point, with a search for lower electronic states, in the DFT code, 2 runs (108 atoms): 121 to 137 s each on 8 vCPUs (AMD EPYC).", "RPBE stresses of the perfect crystal, for its lattice, in the DFT code (4 atoms): 5 s on 16 vCPUs (AMD EPYC).", "RPBE single point, with a search for lower electronic states, in the DFT code, 2 runs (108 atoms): 135 to 166 s each on 8 vCPUs (AMD EPYC).", "r²SCAN single point, with a search for lower electronic states, in the DFT code, 4 runs (212 atoms): 36 to 129 s each on one H100.", "r²SCAN single point, with a search for lower electronic states, in the DFT code, 8 runs (212 atoms): 611 to 1,560 s each on 16 vCPUs (AMD EPYC, Intel Xeon, Intel Xeon Platinum 8488C).", "PBEsol single point, with a search for lower electronic states, in the DFT code, 4 runs (212 atoms): 25 to 84 s each on one H100.", "RPBE single point, with a search for lower electronic states, in the DFT code, 4 runs (212 atoms): 24 to 112 s each on one H100.", "r²SCAN relaxation, 9 runs (212 atoms): 34 to 70 s each on one H100.", "r²SCAN relaxation, 3 runs (212 atoms): 722 to 1,321 s each on 16 vCPUs (AMD EPYC, AMD EPYC 9755)."]}